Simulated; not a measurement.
{"formula": "BaCaPdAl", "space_group": "R3m", "property": "magnetic moments under pressure", "method": {"name": "r²SCAN+rVV10, from cells of slightly less and more volume with the shape and atoms relaxed, at 0 K", "program": "dft", "known_error": "In our tests of r²SCAN on three strongly magnetic metals, the net moment's fall with pressure was within 12% of the measured one in two of them, but three times too small in YFe₂, and in 29 crystals whose d ln m/d ln V was 1 or more, another meta-GGA found no magnetic order in half, and typically differed by a factor of two in the rest."}, "notes": ["Its molecules, chains or layers are only weakly bound to one another, so the modulus, and any slope per GPa, is rough.", "The remaining notes are on the crystal's structure and ground state.", "r²SCAN+rVV10 can give a metal moments that are too large, or that the real one lacks, and can choose the wrong order."], "caution": "The crystal's structure or ground state is in some doubt; see the notes after the results.", "values": {"log_moment_slope_with_log_volume": -0.82, "hydrostatic_bulk_modulus_GPa": 22.8}, "structure": {"cell": {"a": 4.335, "c": 24.468}, "sites": [["Ba", "3a", 0, 0, 0], ["Ca", "3a", 0, 0, 0.179], ["Pd", "3a", 0, 0, 0.4358], ["Al", "3a", 0, 0, 0.7649]], "relaxed_in": "r²SCAN+rVV10", "starting_structure": "a calculated one from the Alexandria database"}, "ground_state": {"method": "r²SCAN+rVV10", "program": "dft", "energy_above_hull_meV_per_atom": 110, "magnetic_order": "ferromagnetic", "kind_of_order_is_decided_in_this_method": false}, "notes_on_the_results": {"notes": ["With 2% less and more volume (steps of 0.02 in ln V), and the shape and atoms relaxed, in the same magnetic order, the pressure changes by +0.48 and −0.43 GPa, which is a bulk modulus of 22.8 GPa. Each 1% of volume changes a by 0.22% and c by 0.55%.", "The integral of the spin density's size, which is 0.22 μB per atom, changes by +1.96% when squeezed and by −1.32% when stretched, so d ln m/d ln V is −0.82. The net moment changes by +0.025 and −0.020 μB per formula unit.", "The remaining notes are on the crystal's structure and ground state.", "The magnetic order is undecided, since no order with opposed spins was tried."]}, "run_times": {"this_property": ["r²SCAN+rVV10 relaxation in a fixed cell, 7 runs (4 atoms, 1,728 k-points, spin-polarised): from 20 s (1 step) to 83 s (4 steps) on 16 vCPUs, summing to 5.2 min."]}}